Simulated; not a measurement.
{"formula": "Gd3AlO6", "space_group": "Cmc2_1", "property": "phonon spectrum", "method": {"name": "harmonic phonons by finite displacements in r²SCAN", "program": "The DFT code for the forces and phonopy 4.13 for the interpolation, with our own scripts for the force constants and sums", "known_error": "In our tests of r²SCAN on magnetic insulators, mostly with a U, the highest optical frequency at Γ, without any longitudinal shift, was typically 1% from the measured one and at worst 35% (17 crystals), and the entropy, which lacks the spins' part, up to 22% too low (4)."}, "notes": ["The force constants are from frozen waves at 6 distinct wavevectors, on a superlattice that is at least 10 Å across.", "The LO–TO splitting is from Born charges and ε∞ found by perturbation theory with PBEsol, on the crystal as relaxed in PBEsol, so the longitudinal modes and the highest frequency are less sure than the rest.", "The optical frequencies at Γ are without the shift of the longitudinal modes.", "The sums over the modes are given whether or not the crystal survives to each temperature, and leave out anharmonicity, thermal expansion and the spins' part.", "The forces are those of its calculated ferrimagnetic order at 0 K.", "An instability between the calculated wavevectors could be missed, as could a weak one to a uniform strain.", "The Debye temperature is that of a Debye spectrum with the same mean frequency, and can lie far from the usual one, which rests on the sound waves.", "The dispersion's lines are in the reciprocal axes of the conventional cell, and run from Γ up to the wave that doubles the primitive cell. A point with * is interpolated, which is least sure for the lowest branches, and can make a real mode imaginary. At ζ = 0 the longitudinal modes have their shift for that direction.", "Wavevectors q are in the reciprocal axes of the conventional cell. After ≡ comes the shortest equivalent one.", "The remaining notes are on the crystal's structure and ground state.", "The gap in r²SCAN is typically 20 to 30% too narrow, by our tests.", "r²SCAN can choose the wrong magnetic order, or give one to a crystal that really has none."], "caution": "The crystal's structure or ground state is in some doubt; see the notes after the results.", "values": {"has_imaginary_modes": false, "highest_frequency_cm-1": 775, "optical_frequencies_at_gamma_cm-1": [73, 98, 108, 110, 111, 115, 128, 132, 133, 144, 147, 175, 176, 177, 184, 204, 215, 225, 225, 236, 242, 244, 271, 278, 290, 311, 316, 322, 338, 341, 346, 348, 349, 358, 383, 389, 389, 398, 409, 410, 427, 445, 471, 484, 527, 532, 560, 570, 605, 664, 667, 669, 681, 693, 703, 724, 744], "highest_longitudinal_frequency_at_gamma_cm-1": 775, "frequencies_at_zone_boundary_cm-1": {"q = (1, 0, 0) ≡ (0, 1, 0)": [59, 70, 70, 89, 101, 105, 106, 111, 121, 122, 130, 135, 150, 153, 163, 178, 179, 181, 186, 193, 217, 221, 233, 236, 245, 278, 284, 294, 314, 316, 331, 333, 341, 347, 357, 368, 376, 379, 396, 396, 408, 422, 436, 443, 466, 473, 510, 516, 527, 573, 576, 594, 666, 668, 669, 697, 713, 721, 732, 752], "q = (1/2, 1/2, 0)": [61, 67, 68, 73, 94, 104, 112, 121, 123, 128, 133, 136, 141, 142, 148, 170, 182, 190, 205, 212, 215, 238, 243, 256, 258, 273, 277, 299, 316, 318, 325, 327, 345, 349, 352, 354, 365, 370, 390, 396, 413, 426, 429, 442, 462, 480, 517, 520, 524, 566, 579, 598, 665, 666, 677, 693, 712, 721, 737, 743], "q = (0, 0, 1/2)": [64, 64, 79, 79, 89, 89, 108, 108, 122, 122, 128, 128, 146, 146, 180, 180, 197, 197, 208, 208, 237, 237, 237, 237, 261, 261, 283, 283, 293, 293, 323, 323, 341, 341, 382, 382, 398, 398, 410, 410, 439, 439, 449, 449, 455, 455, 518, 518, 519, 519, 567, 567, 679, 679, 683, 683, 689, 689, 765, 765], "q = (1/2, 1/2, 1/2)": [76, 76, 90, 90, 98, 98, 109, 109, 119, 119, 132, 132, 147, 147, 180, 180, 188, 188, 212, 212, 233, 233, 245, 245, 255, 255, 280, 280, 309, 309, 328, 328, 351, 351, 383, 383, 398, 398, 402, 402, 432, 432, 440, 440, 466, 466, 512, 512, 525, 525, 558, 558, 676, 676, 684, 684, 696, 696, 761, 761], "q = (1, 0, 1/2)": [77, 77, 88, 88, 98, 98, 112, 112, 114, 114, 140, 140, 168, 168, 170, 170, 184, 184, 203, 203, 232, 232, 232, 232, 251, 251, 283, 283, 307, 307, 333, 333, 367, 367, 388, 388, 401, 401, 408, 408, 427, 427, 446, 446, 449, 449, 514, 514, 524, 524, 552, 552, 681, 681, 686, 686, 699, 699, 757, 757]}, "dispersion_cm-1": {"(ζ, 0, 0)": {"ζ = 0": [0, 0, 0, 73, 99, 108, 110, 111, 115, 127, 132, 133, 144, 147, 175, 176, 184, 192, 204, 215, 225, 234, 242, 244, 269, 271, 278, 290, 311, 320, 322, 338, 346, 348, 349, 353, 358, 383, 389, 398, 408, 409, 427, 445, 471, 484, 504, 527, 532, 560, 570, 605, 664, 667, 681, 693, 703, 724, 725, 744], "ζ = 1/2*": [46, 49, 85, 93, 93, 95, 101, 114, 124, 128, 133, 139, 140, 148, 162, 169, 177, 183, 204, 210, 227, 234, 243, 245, 254, 267, 284, 302, 319, 319, 329, 330, 333, 345, 355, 363, 364, 379, 385, 399, 408, 425, 426, 450, 459, 486, 509, 521, 527, 566, 577, 598, 665, 666, 678, 701, 705, 721, 738, 739], "ζ = 1": [59, 70, 70, 89, 101, 105, 106, 111, 121, 122, 130, 135, 150, 153, 163, 178, 179, 181, 186, 193, 217, 221, 233, 236, 245, 278, 284, 294, 314, 316, 331, 333, 341, 347, 357, 368, 376, 379, 396, 396, 408, 422, 436, 443, 466, 473, 510, 516, 527, 573, 576, 594, 666, 668, 669, 697, 713, 721, 732, 752]}, "(0, ζ, 0)": {"ζ = 0": [0, 0, 0, 73, 98, 107, 110, 113, 115, 127, 132, 133, 144, 147, 175, 177, 177, 185, 204, 215, 225, 236, 242, 244, 271, 275, 288, 290, 311, 316, 323, 338, 341, 348, 349, 356, 358, 383, 389, 398, 409, 410, 426, 445, 471, 475, 506, 527, 533, 560, 570, 605, 664, 669, 671, 693, 703, 724, 736, 744], "ζ = 1/2*": [39, 43, 73, 82, 97, 102, 106, 113, 114, 125, 134, 135, 143, 146, 169, 174, 178, 187, 192, 206, 229, 232, 234, 238, 254, 281, 292, 294, 307, 316, 321, 332, 339, 350, 355, 361, 364, 384, 394, 395, 407, 415, 429, 458, 459, 474, 511, 518, 530, 569, 573, 600, 665, 669, 669, 694, 709, 723, 735, 748], "ζ = 1": [59, 70, 70, 89, 101, 105, 106, 111, 121, 122, 130, 135, 150, 153, 163, 178, 179, 181, 186, 193, 217, 221, 233, 236, 245, 278, 284, 294, 314, 316, 331, 333, 341, 347, 357, 368, 376, 379, 396, 396, 408, 422, 436, 443, 466, 473, 510, 516, 527, 573, 576, 594, 666, 668, 669, 697, 713, 721, 732, 752]}, "(0, 0, ζ)": {"ζ = 0": [0, 0, 0, 73, 98, 107, 110, 111, 115, 128, 132, 133, 144, 147, 176, 177, 184, 195, 204, 217, 225, 225, 236, 242, 245, 278, 282, 290, 316, 322, 333, 338, 341, 346, 349, 358, 359, 389, 389, 398, 408, 410, 427, 441, 445, 484, 527, 527, 532, 564, 570, 605, 667, 669, 673, 681, 693, 703, 744, 775], "ζ = 1/4*": [40, 44, 74, 91, 92, 99, 103, 106, 117, 119, 127, 129, 138, 154, 163, 182, 199, 204, 205, 219, 224, 228, 236, 240, 247, 274, 281, 288, 307, 310, 322, 336, 338, 347, 358, 375, 375, 397, 403, 404, 419, 423, 436, 445, 449, 469, 517, 525, 525, 555, 559, 591, 672, 673, 677, 687, 690, 696, 751, 774], "ζ = 1/2": [64, 64, 79, 79, 89, 89, 108, 108, 122, 122, 128, 128, 146, 146, 180, 180, 197, 197, 208, 208, 237, 237, 237, 237, 261, 261, 283, 283, 293, 293, 323, 323, 341, 341, 382, 382, 398, 398, 410, 410, 439, 439, 449, 449, 455, 455, 518, 518, 519, 519, 567, 567, 679, 679, 683, 683, 689, 689, 765, 765]}}, "density_of_states": {"bin_width_cm-1": 40, "percent_of_modes": [0, 4, 10, 9, 7, 8, 5, 6, 8, 7, 7, 5, 3, 4, 3, 0, 4, 6, 3, 1]}, "mean_frequency_cm-1": 341, "mean_frequency_by_element_cm-1": {"Gd": 141, "Al": 474, "O": 420}, "debye_temperature_of_the_mean_frequency_K": 655, "widest_gap_cm-1": 59, "branch_groups": [{"branches": 46, "range_cm-1": [0, 486], "kinetic_energy_percent": {"O": 54, "Gd": 39}}, {"branches": 6, "range_cm-1": [505, 605], "kinetic_energy_percent": {"O": 95}}, {"branches": 8, "range_cm-1": [664, 775], "kinetic_energy_percent": {"O": 69, "Al": 30}}], "zero_point_energy_meV_per_atom": 63.5, "vibrational_free_energy_meV_per_atom": {"50 K": 63, "100 K": 62, "200 K": 52, "298 K": 34, "600 K": -57, "1000 K": -233}, "vibrational_entropy_J_per_K_mol_atoms": {"50 K": 1.5, "100 K": 5.4, "200 K": 13.7, "298 K": 20.7, "600 K": 35.9, "1000 K": 48.0}, "isochoric_heat_capacity_J_per_K_mol_atoms": {"50 K": 3.3, "100 K": 8.4, "200 K": 15.7, "298 K": 19.4, "600 K": 23.2, "1000 K": 24.3}, "isochoric_specific_heat_at_298_K_J_per_g_K": 0.327, "mean_on_site_force_constant_N_per_m": {"Gd": 232, "Al": 433, "O": 190}, "rms_displacement_along_one_axis_at_298_K_Å": {"Gd": 0.065, "Al": 0.065, "O": 0.078}, "rms_displacement_along_one_axis_at_0_K_Å": {"Gd": 0.03, "Al": 0.043, "O": 0.055}, "rms_displacement_by_axis_at_298_K_Å": {"Gd": {"a": 0.065, "b": 0.067, "c": 0.064}, "Al": {"a": 0.071, "b": 0.065, "c": 0.059}, "O": {"a": 0.081, "b": 0.078, "c": 0.075}}}, "structure": {"cell": {"a": 8.952, "b": 11.218, "c": 5.43}, "sites": [["Gd", "4a", 0, 0.1042, 0], ["Gd", "8b", 0.1923, 0.3938, 0.0432], ["Al", "4a", 0, 0.3062, 0.5801], ["O", "4a", 0, 0.2862, 0.2572], ["O", "4a", 0, 0.454, 0.7], ["O", "8b", 0.1518, 0.2393, 0.7399], ["O", "8b", 0.16, 0.0143, 0.2737]], "relaxed_in": "r²SCAN", "starting_structure": "a calculated one from the Open Quantum Materials Database"}, "ground_state": {"method": "r²SCAN", "program": "dft", "energy_above_hull_meV_per_atom": 12, "magnetic_order": "ferrimagnetic", "kind_of_order_is_decided_in_this_method": false}, "notes_on_the_results": {"notes": ["The zone's boundary is listed only where a wave doubles the cell. The softest mode there has 88% of its kinetic energy on Gd. Gd moves furthest.", "The remaining notes are on the crystal's structure and ground state.", "The magnetic order is undecided, since the lowest states are too close to rank with confidence.", "The gap depends on the order: in r²SCAN and on the same k-points, another state, with opposed spins and no net moment, has a gap that is 0.08 eV wider."]}, "run_times": {"this_property": ["r²SCAN single point (20 atoms, 64 k-points, spin-polarised): 78 s on 4 vCPUs (AMD EPYC).", "r²SCAN single point, 145 runs (spin-polarised): from 26 s (20 atoms, 64 k-points) to 96 s (40 atoms, 32 k-points) on 16 vCPUs (AMD EPYC), summing to 2.4 h.", "PBEsol single point (20 atoms, 48 k-points, spin-polarised): 19 s on 4 vCPUs (AMD EPYC).", "PBEsol single point (20 atoms, 180 k-points, spin-polarised): 19 s on 16 vCPUs (AMD EPYC).", "PBEsol relaxation (20 atoms, 48 k-points, spin-polarised, 7 steps): 14 s on 16 vCPUs (AMD EPYC).", "PBEsol single point with band energies, 2 runs (20 atoms, 180 k-points, spin-polarised): 28 s (bands at 23 k-points) and 33 s (bands at 67 k-points) on 16 vCPUs (AMD EPYC).", "PBEsol DFPT permittivity and Born charges with their ground state (20 atoms, 48 k-points, 96-point k-mesh for the field's response in a reduced basis, spin-polarised): 2.9 min on 16 vCPUs (AMD EPYC).", "phonopy, phonon spectrum and thermal properties from given force constants (20 atoms): 9 s on 4 vCPUs (Intel Xeon).", "phonopy, phonon density of states from given force constants (20 atoms): 3 s on 4 vCPUs (Intel Xeon).", "phonopy, phonon dispersion from given force constants (20 atoms): 2 s on 4 vCPUs (Intel Xeon).", "Together these used 40 vCPU-hours."]}}